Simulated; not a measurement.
{"formula": "Rb4PbMg3F12", "space_group": "Im-3m", "property": "refractive index and optical absorption", "method": {"name": "r²SCAN by independent particles, moved to HSE06's gap, without excitons, local fields, phonons or spin–orbit coupling", "program": "dft", "known_error": "In our tests on 54 crystals with direct gaps over 1.2 eV, it missed the refractive index measured below the gap by 3% on average, while Abbe numbers were about a quarter too high, and absorption near the edge was often only half the measured."}, "notes": ["The onsets share the error of HSE06's gap. In our tests on ten halides of Tl or Pb, HSE06 without spin–orbit coupling missed the measured gap by 0.3 eV on average, either way.", "In our tests on five halides of Tl or Pb, HSE06's gap with the coupling was 0.4 to 1.0 eV narrower than the measured one.", "The remaining notes are on the crystal's structure and ground state.", "Without spin–orbit coupling, the gap in r²SCAN of a halide of Tl or Pb is typically about 10% too narrow.", "With spin–orbit coupling a gap in r²SCAN is usually too narrow, so it needn't be nearer the real one than the gap without."], "caution": "Some of these results are doubtful; see the notes after them.", "values": {"refractive_index_at_long_wavelengths": 1.51, "electronic_permittivity": 2.28, "refractive_index_at_589_nm": 1.52, "abbe_number": 66, "onset_of_direct_absorption_at_1_per_μm_eV": 7.06, "onset_above_band_gap_eV": 0.02, "onset_of_direct_absorption_at_10_per_μm_eV": 7.06, "direct_absorption_at_589_nm_per_μm": 0, "efficiency_of_an_ideal_solar_cell_0.5_μm_thick_by_direct_absorption_percent": 0.0}, "structure": {"cell": {"a": 8.498}, "sites": [["Rb", "8c", 0.25, 0.25, 0.25], ["Pb", "2a", 0, 0, 0], ["Mg", "6b", 0, 0.5, 0.5], ["F", "12d", 0.25, 0, 0.5], ["F", "12e", 0.2768, 0, 0]], "relaxed_in": "r²SCAN", "starting_structure": "a calculated one from the Alexandria database"}, "ground_state": {"method": "r²SCAN", "program": "dft", "energy_above_hull_meV_per_atom": 39, "magnetic_order": "none"}, "notes_on_the_results": {"notes": ["Every transition is moved up by 0.84 eV, which makes the least direct gap 7.06 eV, as in HSE06. The band gap in HSE06 is 7.04 eV, and without phonons nothing is absorbed between the two. The calculated cell is nearly 4 copies of a smaller one, whose bands it folds together, so the least direct gap here may be an indirect gap of that smaller cell.", "The transition across r²SCAN's least direct gap, at N in this cell's folded zone, is allowed: its Kane energy 2|p|²/m is 2.16 eV, as a mean over polarisations.", "Up to 14 eV, the mean ε₂, smoothed by 0.1 eV, has peaks of 2.4 at 7.2 eV, 1.4 at 10.5 eV and 1.5 at 12.1 eV.", "Spin–orbit coupling, which is left out, narrows the band gap by 0.91 eV, and may move the onsets by as much."]}, "run_times": {"this_property": ["HSE06 single point with band energies (20 atoms, 3×3×3 k-mesh, bands at 4 k-points): 34 s on 16 vCPUs (Intel Xeon).", "r²SCAN single point with independent-particle optics (20 atoms, 4×4×4 k-mesh, 151 bands, k·p interpolation between the k-points): 39 s on 4 vCPUs (Intel Xeon).", "r²SCAN single point with independent-particle optics (20 atoms, 4×4×4 k-mesh, 1 k-point for the optics, 44 empty bands): 14 s on 4 vCPUs (Intel Xeon).", "Together these used 13 vCPU-minutes."]}}